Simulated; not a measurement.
{"formula": "TlCoVS3", "space_group": "P2_1/m", "property": "band gap", "method": {"name": "HSE06, without phonons or spin–orbit coupling, but for the values that name the coupling", "program": "dft", "known_error": "In our tests on 44 magnetic insulators of 3d metals, HSE06 missed the measured gap, mostly an edge of absorption, by 0.7 eV on average, and was usually too wide."}, "notes": ["Whether the gap is direct is judged in the zone of the magnetic cell, which is twice as large as the crystal's primitive cell and folds its bands.", "HSE06 can open a false gap in a magnetic chalcogenide, pnictide or intermetallic compound of V, Cr, Fe, Co or Ni that is really a metal, or make a real gap far too wide: in one of our tests three times the measured one.", "That is with the moments along c, and is only an estimate, since a magnet's band edges may be other states in the two methods.", "The remaining notes are on the crystal's structure and ground state.", "r²SCAN's large moments can open a gap in a chalcogenide or pnictide of Fe, Co or Ni that is really a metal, as FeSe is, though a real gap may also be over twice as wide.", "r²SCAN can choose the wrong magnetic order, or give one to a crystal that really has none."], "values": {"band_gap_eV": 1.08, "gap_type": "indirect", "least_direct_gap_eV": 1.12, "band_gap_with_spin_orbit_eV": 1.07}, "structure": {"cell": {"a": 7.859, "b": 3.568, "c": 9.551, "beta": 112.79}, "sites": [["Tl", "2e", 0.0208, 0.25, 0.2314], ["Co", "2e", 0.4501, 0.25, 0.8825], ["V", "2e", 0.541, 0.25, 0.3409], ["S", "2e", 0.2464, 0.25, 0.6482], ["S", "2e", 0.3526, 0.25, 0.0769], ["S", "2e", 0.6538, 0.25, 0.6191]], "relaxed_in": "r²SCAN", "starting_structure": "a calculated one from the Alexandria database"}, "ground_state": {"method": "r²SCAN", "program": "dft", "energy_above_hull_meV_per_atom": 28, "band_gap_eV": 0.32, "band_gap_with_spin_orbit_eV": 0.31, "magnetic_order": "antiferromagnetic"}, "notes_on_the_results": {"notes": ["HSE06 was started in more than one way, since it can stay in whichever state of an open shell it begins with.", "The run that is given began from a filling of the orbitals that a search in PBEsol+U had found, with a U on the d or f orbitals in its semilocal first stage alone.", "It ends 19 meV per atom below the state that HSE06 reaches from r²SCAN's moments alone, on the same structure.", "The gap with spin–orbit coupling is HSE06's, less the 0.01 eV that the coupling takes from the gap in r²SCAN on this structure.", "The coupling changes the ground state's gap by at most a third, and on average narrows its direct gaps by under a third of the least one, so the bands are taken not to be inverted by it."]}, "run_times": {"this_property": ["HSE06 single point with band energies (24 atoms, 18 k-points, bands at 9 k-points, spin-polarised): 2.2 min on 16 vCPUs (Intel Xeon).", "PBEsol+U single point (24 atoms, 8 k-points, spin-polarised): 4.5 min on 4 vCPUs (Intel Xeon).", "PBEsol+U single point, 6 runs (24 atoms, 8 k-points, spin-polarised): 21 s to 4.7 min each on 16 vCPUs (Intel Xeon), summing to 9.3 min.", "PBEsol+U search for the lowest filling of the orbitals (24 atoms, 8 k-points, spin-polarised, light settings): 19 min on 4 vCPUs (Intel Xeon).", "PBEsol+U single point, 2 runs (24 atoms, 8 k-points, spin-polarised): 6 to 30 s each on 16 vCPUs (Intel Xeon).", "HSE06 single point with band energies (24 atoms, 18 k-points, bands at 9 k-points, spin-polarised): 37 min on 16 vCPUs (Intel Xeon).", "Together these used 15 vCPU-hours."]}}